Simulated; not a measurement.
{"formula": "ZnInAlSe4", "space_group": "I-4", "property": "Raman spectrum", "method": {"name": "harmonic modes at Γ, from force constants by displacements in r²SCAN+rVV10, and Born charges and Raman tensors by perturbation theory in r²SCAN, with Placzek's formula for a powder's areas at 532 nm and 300 K, off resonance", "program": "The DFT code, with our own scripts for the modes, their symmetries and their areas", "known_error": "In our tests on 40 insulators, half of 110 measured Raman lines were met within 1.4%, and nine in ten within 7%; the line of largest area was the one that is measured strongest in 8 of 10 crystals (whose spectra we took from memory), and no efficiency was set against a measured one."}, "notes": ["Strongest means of largest area. Widths aren't calculated, and a narrow line may stand taller.", "Only a few kinds of bond are examined in naming a mode's motion, so it may also stretch others.", "Stability away from Γ wasn't calculated.", "The remaining notes are on the crystal's structure and ground state.", "The gap in r²SCAN+rVV10 is typically 20 to 30% too narrow, by our tests."], "caution": "Some of these results are doubtful; see the notes after them.", "structure": {"cell": {"a": 5.711, "c": 10.931}, "sites": [["Zn", "2a", 0, 0, 0], ["In", "2b", 0, 0, 0.5], ["Al", "2c", 0, 0.5, 0.25], ["Se", "8g", 0.2337, 0.2449, 0.8614]], "relaxed_in": "r²SCAN+rVV10", "starting_structure": "a calculated one, made by putting other elements into a structure from the Materials Project or the Crystallography Open Database and relaxing it with the learned potential PET-OMat"}, "values": {"lines_allowed_by_symmetry": 13, "strongest_line_cm-1": 138, "strongest_line_percent_of_area": 39, "strongest_line_efficiency_1e-9_per_cm_per_sr": 1800, "total_efficiency_1e-9_per_cm_per_sr": 4700, "lines": [{"frequency_cm-1": 74, "symmetry": "E", "area_percent_of_strongest": 67, "kinetic_energy_and_motion": "Se 66%, In 21%"}, {"frequency_cm-1": 78, "symmetry": "B", "area_percent_of_strongest": 12, "kinetic_energy_and_motion": "In 38%, Zn 31%, Se 31%"}, {"frequency_cm-1": 101, "symmetry": "E", "area_percent_of_strongest": 1, "kinetic_energy_and_motion": "Se 47%, Zn 27%, In 18%"}, {"frequency_cm-1": 133, "symmetry": "B", "area_percent_of_strongest": 3, "kinetic_energy_and_motion": "Se 87%"}, {"frequency_cm-1": 138, "symmetry": "A", "area_percent_of_strongest": 100, "kinetic_energy_and_motion": "Se 100%"}, {"frequency_cm-1": 184, "symmetry": "A", "area_percent_of_strongest": 50, "kinetic_energy_and_motion": "Se 100%"}, {"frequency_cm-1": 193, "symmetry": "E", "area_percent_of_strongest": 2, "kinetic_energy_and_motion": "Zn 46%, Se 46%; stretches Zn–Se"}, {"frequency_cm-1": 206, "symmetry": "A", "area_percent_of_strongest": 8, "kinetic_energy_and_motion": "Se 100%"}, {"frequency_cm-1": 210, "symmetry": "E", "area_percent_of_strongest": 6, "kinetic_energy_and_motion": "Se 65%, In 31%"}, {"frequency_cm-1": 210, "symmetry": "B", "area_percent_of_strongest": 1, "kinetic_energy_and_motion": "Zn 39%, Se 35%, In 25%; stretches Zn–Se"}, {"frequency_cm-1": 229, "symmetry": "B", "area_percent_of_strongest": 5, "kinetic_energy_and_motion": "Se 71%, Zn 15%; stretches Zn–Se"}, {"frequency_cm-1": 321, "symmetry": "B", "area_percent_of_strongest": "<1", "kinetic_energy_and_motion": "Al 83%, Se 15%; stretches Al–Se"}, {"frequency_cm-1": 367, "symmetry": "E", "area_percent_of_strongest": "<1", "kinetic_energy_and_motion": "Al 84%, Se 16%; stretches Al–Se"}], "optical_modes_by_where_symmetry_allows_them": {"Raman": "3A", "Raman and infrared": "5B + 5E"}, "mean_electronic_permittivity": 6.24}, "ground_state": {"method": "r²SCAN+rVV10", "program": "dft", "energy_above_hull_meV_per_atom": 0, "magnetic_order": "none"}, "notes_on_the_results": {"notes": ["The line at 74 cm⁻¹ is 67% as strong as the strongest, so the calculation's error could make them change places.", "In the vibration at 138 cm⁻¹, with the largest move of an atom taken as 0.1 Å, the first-order changes of length include +0.04 Å for Al–Se (2.40 Å long), +0.05 Å for Zn–Se (2.46 Å long) and +0.03 Å for In–Se (2.59 Å long).", "With a least direct gap of only 1.97 eV in r²SCAN+rVV10, the Raman strengths are rough, and in our test a gap of 1.2 eV gave ZnO the wrong strongest line. They grow fast as a gap narrows, so any error in the gap shows in them, and a laser of 2.33 eV that is near the real gap, or above it, gives other strengths, by resonance.", "Polar modes are given at their transverse frequencies, with only the Raman area that is scattered within about 15 cm⁻¹ of those. Their longitudinal and oblique waves scatter at other frequencies, up to 384 cm⁻¹, and are left out of the lines, the total and the shares."]}, "run_times": {"this_property": ["r²SCAN+rVV10 finite-difference Γ-point phonons with their ground state (7 atoms, 75 k-points): 93 s on 4 vCPUs (Intel Xeon 6975P-C).", "r²SCAN DFPT permittivity and Born charges with their ground state (7 atoms, 75 k-points, 7×7×7 k-mesh for the density and further k-points of its own for the field's response): 2.1 min on 4 vCPUs (Intel Xeon 6975P-C).", "r²SCAN DFPT Raman tensors and χ⁽²⁾ with their ground state (7 atoms, 4×4×4 k-mesh, 7×7×7 k-mesh for the density and further k-points of its own for the field's response): 2.8 min on 16 vCPUs (AMD EPYC).", "Together these used 59 vCPU-minutes."]}}